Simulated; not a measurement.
{"formula": "LaGa2", "space_group": "P6/mmm", "property": "surface energy and work function", "of": {"face": "(1 0 -1 1)", "termination": "Ga, with La at 0.48 Å beneath it as cut"}, "method": {"name": "r²SCAN on a slab", "program": "dft", "known_error": "In our r²SCAN tests, work functions were 0.2 eV too low on average and up to 0.7 (37 faces of 16 crystals), and five elements' mean surface energies within 21% of measurement; compounds' are untested."}, "notes": ["The surface stress is rough: in our test on one face of a metal, it went from 0.8 to 1.9 N/m with the mesh and the thickness.", "The cut breaks 24.0 La–Ga (3.35 Å) and 4.0 Ga–Ga (2.48 Å) bonds per nm², for the two new faces together.", "The slab is bare and stoichiometric. A learned potential (PET-OMat) chose its cut and starting positions, from which r²SCAN relaxed it. A reconstruction may have been missed, and no other thickness was tried."], "values": {"surface_energy_J_per_m2": 0.99, "work_function_eV": 3.63, "tensile_surface_stress_averaged_over_directions_N_per_m": 0.8, "outer_atoms_move_out_from_slab_middle_A": {"Ga": -0.2}}, "structure": {"cell": {"a": 4.296, "c": 4.49}, "sites": [["La", "1a", 0, 0, 0], ["Ga", "2d", "1/3", "2/3", 0.5]], "relaxed_in": "r²SCAN", "starting_structure": "a measured one from the Crystallography Open Database", "slab": {"atoms": 15, "thickness_A": 14.3, "surface_cell": {"a": 4.3, "b": 6.21, "gamma": 69.8}}}, "ground_state": {"method": "r²SCAN", "program": "dft", "energy_above_hull_meV_per_atom": 0, "magnetic_order": "none"}, "run_times": {"this_property": ["The learned potential PET-OMat, first guess at the structure, which DFT may not use (3 atoms): 7 s on 4 vCPUs (Intel Xeon).", "The learned potential PET-OMat, screening and relaxations of candidate slabs, 3 runs (at most 112 atoms): from 23 s (1 face) to 1.8 min (12 faces) on 16 vCPUs (AMD EPYC), summing to 2.6 min.", "r²SCAN relaxation in a fixed cell, 3 runs (cell with vacuum): from 10 s (12 atoms, 81 k-points, 4 steps) to 51 s (24 atoms, 45 k-points, 6 steps) on 16 vCPUs (AMD EPYC), summing to 1.8 min.", "r²SCAN single point, 2 runs (cell with vacuum): 27 s (15 atoms, 169 k-points) and 63 s (24 atoms, 91 k-points) on 16 vCPUs (AMD EPYC).", "r²SCAN single point, 4 runs: from 8 s (3 atoms, 2,535 k-points) to 57 s (3 atoms, 3,887 k-points) on 4 vCPUs (AMD EPYC), summing to 2.2 min.", "Together these used 1.7 vCPU-hours.", "These runs were for 3 cuts of its faces together."]}}